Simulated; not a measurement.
{"formula": "WS2", "space_group": "P-6m2", "property": "electronic permittivity and Born charges", "method": {"name": "HSE06 perturbation theory, with the ions held, on the structure from r²SCAN+rVV10", "program": "dft", "known_error": "In our tests of HSE06 on 19 crystals without moments, the electronic permittivity was typically 2% from the measured one, and at worst 35% too low."}, "notes": ["The indices and the reflectance, at normal incidence, hold well below the gap and above the vibrations, and the polarisability is by Clausius and Mossotti's relation. A single permittivity is a mean over directions, and the single index and the reflectance follow from the mean electronic permittivity. The principal indices are listed lowest first, and the birefringence is their spread.", "Tensors have x along a and y in the plane of a and b, and a Born tensor is that of the atom at its site's listed position, with a row for each direction of the field.", "The structure's stability wasn't tested in HSE06.", "The values leave out spin–orbit coupling.", "The remaining notes are on the crystal's structure and ground state.", "The gap in r²SCAN+rVV10 is typically 20 to 30% too narrow, by our tests.", "With spin–orbit coupling a gap in r²SCAN+rVV10 is usually too narrow, so it needn't be nearer the real one than the gap without."], "caution": "Some of these results are doubtful; see the notes after them.", "structure": {"cell": {"a": 3.168, "c": 6.833}, "sites": [["W", "1a", 0, 0, 0], ["S", "2h", "1/3", "2/3", 0.2288]], "relaxed_in": "r²SCAN+rVV10", "starting_structure": "a calculated one from the Alexandria database"}, "values": {"electronic_permittivity": 9.03, "refractive_index": 3.01, "principal_refractive_indices": [1.955, 3.412, 3.412], "birefringence": 1.457, "reflectance_below_the_gap": 0.251, "electronic_polarisability_Å3_per_formula_unit": 10.3, "electronic_permittivity_tensor": [[11.6, 0, 0], [0, 11.6, 0], [0, 0, 3.82]], "born_charges_e": [{"site": "W", "mean": -0.38, "tensor": [[-0.49, 0, 0], [0, -0.49, 0], [0, 0, -0.18]]}, {"site": "S", "mean": 0.19, "tensor": [[0.24, 0, 0], [0, 0.24, 0], [0, 0, 0.09]]}]}, "measured": ["Measured on WS2 (3R, R3m): electronic permittivity 6.8 (along c, from reflectance at 0.83 um, at liquid-nitrogen temperature).", "Measured on WS2 (3R, R3m): electronic permittivity 6.8 (along c, 77 K, derived from reflectance at 0.83 um, liquid-nitrogen temperature).", "Measured on WS2 (3R, R3m): electronic permittivity 19 (in the basal plane, 298 K, derived from reflectance at 0.83 um).", "Measured on WS2 (P63/mmc): refractive index 3.75 (at 1550 nm, in the basal plane, spectroscopic ellipsometry).", "Measured on WS2 (layered, uniaxial, P63/mmc): refractive index 2.44 (at 1550 nm, along c, spectroscopic ellipsometry).", "Measured on WS2 (P63/mmc): size of the birefringence 1.31 (roughly, optically negative, for light of 1,550 nm, by spectroscopic ellipsometry, on exfoliated multilayer flakes)."], "ground_state": {"method": "r²SCAN+rVV10", "program": "dft", "energy_above_hull_meV_per_atom": 24, "magnetic_order": "none"}, "notes_on_the_results": {"notes": ["Where the gap without exact exchange is narrow or closed, as it is here, HSE06's electronic permittivity can be far off.", "The remaining notes are on the crystal's structure and ground state.", "In a separate calculation of its elastic constants at 0 K, a strain lowered the structure's energy, so it came out mechanically unstable. These values are for it undistorted.", "The crystal lies 24 meV per atom above another structure of this formula, a measured one (COD 9012191) in space group P6_3/mmc."]}, "run_times": {"this_property": ["HSE06 single point (3 atoms, 108 k-points): 5 s on 16 vCPUs (AMD EPYC).", "HSE06 DFPT permittivity and Born charges with their ground state (3 atoms, 108 k-points, 864-point k-mesh for the field's response in a reduced basis, 2,592-point k-mesh for the sum of the electric susceptibility, 32-point k-mesh for the exact exchange in that response): 2.1 min on 16 vCPUs (AMD EPYC).", "Together these used 35 vCPU-minutes."]}}